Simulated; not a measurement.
{"formula": "Y3ReO8", "space_group": "P2_1/c", "property": "refractive index and optical absorption", "method": {"name": "r²SCAN by independent particles, moved to HSE06's gap, without excitons, local fields, phonons or spin–orbit coupling", "program": "dft", "known_error": "In our tests on 54 crystals with direct gaps over 1.2 eV, it missed the refractive index measured below the gap by 3% on average, while Abbe numbers were about a quarter too high, and absorption near the edge was often only half the measured."}, "notes": ["If p, d or f levels of Re form a band edge, spin–orbit coupling mixes them, which can brighten a weak or forbidden transition, though not one that parity forbids, and can shrink the spread between polarisations.", "The onsets share the error of HSE06's gap. In our tests on 25 oxides of early transition metals to which it gave 2 to 4 eV, HSE06 missed the measured gap, mostly an edge of absorption, by 0.4 eV on average, and was usually too wide.", "Coordinates of k are in the reciprocal axes of the conventional cell.", "The remaining notes are on the crystal's structure and ground state.", "The gap in r²SCAN is typically 20 to 30% too narrow, by our tests."], "caution": "Some of these results are doubtful; see the notes after them.", "values": {"refractive_index_at_long_wavelengths": 2.32, "electronic_permittivity": 5.36, "refractive_index_at_589_nm": 2.45, "refractive_index_at_589_nm_by_polarisation": {"at 5° from c": 2.42, "nearly perpendicular to the bc plane": 2.46, "along b": 2.47}, "birefringence_at_long_wavelengths": 0.042, "birefringence_at_589_nm": 0.05, "abbe_number": 12, "onset_of_direct_absorption_at_1_per_μm_eV": 3.14, "onset_above_band_gap_eV": 0.12, "onset_of_direct_absorption_at_10_per_μm_eV": 3.4, "direct_absorption_at_589_nm_per_μm": 0, "efficiency_of_an_ideal_solar_cell_0.5_μm_thick_by_direct_absorption_percent": 3.0}, "structure": {"cell": {"a": 7.203, "b": 5.998, "c": 14.389, "beta": 111.35}, "sites": [["Y", "4e", 0.1069, 0.1893, 0.1667], ["Y", "4e", 0.3385, 0.7003, 0.0548], ["Y", "4e", 0.4054, 0.7421, 0.2981], ["Re", "4e", 0.179, 0.2452, 0.41], ["O", "4e", 0.0241, 0.1978, 0.9805], ["O", "4e", 0.0324, 0.7039, 0.7132], ["O", "4e", 0.121, 0.553, 0.9113], ["O", "4e", 0.2512, 0.5443, 0.4043], ["O", "4e", 0.312, 0.0281, 0.673], ["O", "4e", 0.3323, 0.1474, 0.33], ["O", "4e", 0.3521, 0.5282, 0.6576], ["O", "4e", 0.4147, 0.195, 0.5197]], "relaxed_in": "r²SCAN", "starting_structure": "a measured one from the Crystallography Open Database"}, "ground_state": {"method": "r²SCAN", "program": "dft", "energy_above_hull_meV_per_atom": 0, "magnetic_order": "none"}, "notes_on_the_results": {"notes": ["Every transition is moved up by 0.93 eV, which makes the least direct gap 3.08 eV, as in HSE06. The band gap in HSE06 is 3.02 eV, and without phonons nothing is absorbed between the two.", "The transition across r²SCAN's least direct gap, at the zone-boundary point k = (0.5, 0, 0), is weak: its Kane energy 2|p|²/m is 0.02 eV, as a mean over polarisations. The first transition at that point whose mean Kane energy is 1 eV or more lies 1.26 eV higher.", "Some polarisation reaches 1 per μm at 3.11 eV, and at 3.22 eV all of them do, a spread of 0.12 eV. The first polarisation lies along b and the last at 14° from c, 90° apart.", "Up to 10 eV, the mean ε₂, smoothed by 0.1 eV, has peaks of 6.5 at 4.3 eV and 1.7 at 6.7 eV.", "Sunlight (AM1.5G) offers 1.7 mA/cm² above the band gap of 3.02 eV, of which a film 500 nm thick on a mirror, with no reflection at its front, absorbs 1.2 by direct transitions. With only the radiative loss of a perfect absorber with that gap, a film's efficiency would be 3.0%.", "Spin–orbit coupling, which is left out, narrows the least direct gap by 0.12 eV, and may move the onsets by as much.", "The remaining notes are on the crystal's structure and ground state.", "Learned potentials relaxed some other structures of this formula and put them higher, and DFT didn't calculate them, so one may still be lower."]}, "run_times": {"this_property": ["HSE06 single point with band energies (48 atoms, 18 k-points, bands at 7 k-points): 54 s on 32 vCPUs (AMD EPYC).", "r²SCAN single point with independent-particle optics (48 atoms, 32 k-points, 16-point k-mesh for the optics, 402 bands, k·p interpolation between the k-points): 85 s on 16 vCPUs (AMD EPYC).", "r²SCAN single point with independent-particle optics (48 atoms, 32 k-points, 1 k-point for the optics, 145 empty bands): 34 s on 16 vCPUs (AMD EPYC).", "Together these used 61 vCPU-minutes."]}}